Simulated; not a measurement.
{"formula": "RuPSe", "space_group": "P2_1/c", "property": "Mössbauer parameters", "of": {"nucleus": "99Ru"}, "method": {"name": "r²SCAN", "program": "dft", "known_error": "In our tests its isomer shifts missed 11 measured ones by 0.06 mm/s on average, of a range of 1.9."}, "notes": ["The parameters are for atoms at rest. Velocities are for the γ ray of 89.4 keV. The coupling is eQVzz, for the excited level's tabulated quadrupole moment Q of +231 mb (Stone, IAEA, INDC(NDS)-0833, 2021).", "The isomer shift is against Ru metal, from the density at the nucleus by a straight line that is fitted to the measured shifts of 11 sites. Four of those are complex ions, which we calculated in salts of our own choice. We haven't compared this nucleus's calculated couplings with measured ones."], "caution": "The crystal's structure or ground state is in some doubt; see the notes after the results.", "structure": {"cell": {"a": 5.936, "b": 5.948, "c": 6.017, "beta": 112.02}, "sites": [["Ru", "4e", 0.2355, 0.0099, 0.2102], ["P", "4e", 0.3553, 0.1283, 0.6202], ["Se", "4e", 0.1657, 0.6235, 0.308]], "relaxed_in": "r²SCAN", "starting_structure": "a calculated one from the Materials Project"}, "values": {"sites": {"Ru": {"isomer_shift_mm_per_s": -0.34, "quadrupole_coupling_mm_per_s": -0.68, "Vzz_1e21_V_per_m2": -8.82, "asymmetry": 0.23, "Vzz_axis": "along its bonds to P and Se"}}}, "ground_state": {"method": "r²SCAN", "program": "dft", "energy_above_hull_meV_per_atom": 157, "magnetic_order": "none"}, "notes_on_the_results": {"notes": ["By Löwdin's projections, Ru's d orbitals hold 7.38 electrons, and dxy + dx²−y² − (dxz + dyz)/2 − dz² is −0.24, with z along the axis of Vzz. These counts move charge from anions to cations, so they compare only between sites with like neighbours, and to about 0.03 electron. A positive imbalance makes Vzz more positive, but uneven p orbitals, which aren't counted, often outweigh it.", "The remaining notes are on the crystal's structure and ground state.", "The crystal lies 157 meV per atom above another structure of this formula, one from our own calculations in space group P2_1/c too but with its atoms arranged differently.", "In r²SCAN, a gap as narrow as this crystal's is often half the real one, or less."]}, "run_times": {"this_property": ["r²SCAN single point with electric field gradients (12 atoms, 192 k-points): 14 s on 4 vCPUs (AMD EPYC).", "r²SCAN single point (12 atoms, 192 k-points): 21 s on 4 vCPUs (AMD EPYC).", "Together these used 2.3 vCPU-minutes."]}}